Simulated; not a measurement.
{"material": "amorphous SiO₂/largely crystalline HfO₂ with an oxide layer of 50% Ca and 50% La, at 3.6×10¹⁴ cations/cm²", "family": "thinner and thicker dipole layers between amorphous silica and largely crystalline hafnia", "design": {"dopant": "Ca", "codopant": "La", "share": 50, "cations": 4}, "added_cations_1e14_per_cm2": {"Ca": 1.81, "La": 1.81}, "method": "Learned potentials made this structure. NEP89 quenched the two films, and PET-MAD relaxed them, and then, with every mass set to 25 u, melted the middle of the stack at 5000 K, held it at 3200 K for 4.5 ps, cooled it to 1400 K in 9 ps and then to 100 K, and relaxed it. r²SCAN at 500 eV (PAW, Γ point, dipole correction) then relaxed it for up to 12 steps, towards 0.12 eV/Å. Atoms tagged 0 stayed where the potentials put them, and those tagged 2 moved as one body. The undoped stacks' and crystalline oxides' values were calculated beforehand in the DFT code, with the same PAW files. A threshold shift is the vacuum step of a blank, which is the same stack with a layer of HfO₂, less this stack's. The blank's layer has as many cations as this one. What HSE06 adds to the blank is taken from a blank with eight. No cell was tested for whether bonds still join the silica to the hafnia.", "check_against_measurements": "At this dose the method failed its check. With La, Al and Y, mean shifts from the blank were 0.165 V off, where predicting no shift gives 0.166, though the three came out in the measured order. From the stack with no layer, which wasn't the check's zero, they were 0.05 V off. The measured values were interpolated or scaled from other doses, and the other elements and quantities are unchecked at this one. No measured shift was compared for Ca. Measured with La alone, in other stacks: −55 mV for each 10¹⁴/cm² (Suarez-Segovia et al., IEEE Electron Device Letters), and −0.35 V from a cap of unknown dose (Sato et al., VLSI Symposium 2008).", "limits": "There is no silicon channel, gate metal or fixed charge, and the layer was put at the interface by hand. The potentials have no explicit long-range electrostatics. PET-MAD's energies favour large dipoles more than r²SCAN's do, so it probably exaggerates differences between layers. The slab's free faces can set its gap. The melt's height is fixed by an assumed volume for each oxide, which the added thickness mostly repeats.", "note": "This is one small glass. Its step scatters from glass to glass by 0.6 to 1.2 V, depending on the layer, so only the mean of many is a prediction. A state's shares are as the DFT code divides it among the atoms, and another division would give other shares.", "zero_of_the_shifts": "The blank only adds HfO₂ to HfO₂, which should shift nothing, yet its vacuum step lies 0.21 ± 0.05 V from that of the stack with no layer, for an unknown cause. So the zero of these shifts is unsure by about that much, and those from the blank were mostly more negative than the measured ones.", "threshold_shift_of_all_cells_V": {"mean": -0.35, "standard_error": 0.078, "cells": 127, "mean_from_the_stack_with_no_layer": -0.136}, "r2SCAN": {"vacuum_step_hafnia_less_silica_eV": 0.723, "slab_gap_eV": 3.241, "highest_filled_state_shares": {"O": 0.95, "Si": 0.0, "Hf": 0.05, "Ca": 0.0, "La": 0.0}, "lowest_empty_state_shares": {"O": 0.61, "Si": 0.36, "Hf": 0.01, "Ca": 0.02, "La": 0.0}, "threshold_shift_V": -2.078, "largest_force_left_eV_per_angstrom": 0.099, "dopants": {"Ca": {"effective_coordination_number": 3.89, "oxygen_bond_angstrom": 2.297, "share_of_its_oxygens_on_Si": 0.56, "share_of_its_oxygens_on_Hf": 0.78}, "La": {"effective_coordination_number": 4.98, "oxygen_bond_angstrom": 2.422, "share_of_its_oxygens_on_Si": 0.36, "share_of_its_oxygens_on_Hf": 0.82}}, "Si_O_Si_bridges": 42, "oxygens_on_one_Si": 12, "O_O_bonds": 0}, "structure_from_the_learned_potentials": {"cell_angstrom": [10.5, 10.5, 28.0], "elements": "O O O O O O Si Si O Si Si O Si Si O O O Si O O O O O Si O Si O O O O O O Si O O Si Si Si O Si O O O O Si O O O Si O O Si Si Si O Si O O O Si O Si O O O Si O O O Si O O O Hf O Hf O O Hf O O O O O Hf Hf O O O O O O Hf O Hf O O O O Hf O O O O O O Hf Hf Hf Hf O O Hf O O O Hf Hf O O O Hf O O O Hf Hf Hf O Hf O O O Hf Hf O O Hf O O O O O Hf O Ca Ca La O O O O La", "tags": "010010110101110000001111100001100101110110010101000011100010001111111111211221122212122212112112111122211112121122222122212122222121121112112111111111111", "positions_angstrom": [[6.141, 8.973, 7.47], [8.252, 2.016, 13.182], [9.391, 1.949, 9.229], [10.166, 5.298, 6.424], [0.974, 7.629, 9.939], [6.963, 2.756, 8.582], [8.329, 3.21, 9.345], [2.302, 7.951, 12.715], [1.742, 6.793, 5.652], [4.476, 8.853, 10.678], [8.683, 5.002, 7.03], [2.455, 1.079, 13.206], [7.581, 3.306, 12.453], [5.612, 5.268, 15.215], [5.403, 3.307, 6.624], [3.148, 7.397, 7.828], [1.824, 9.548, 8.153], [3.17, 6.574, 6.424], [3.683, 3.306, 8.602], [4.172, 9.455, 9.219], [5.583, 9.874, 11.359], [8.044, 3.37, 10.893], [8.3, 7.015, 12.63], [2.962, 3.828, 9.988], [4.696, 7.297, 10.323], [0.199, 6.823, 6.174], [8.494, 9.266, 6.746], [4.538, 7.1, 5.695], [6.724, 8.22, 5.174], [2.518, 2.621, 10.921], [8.796, 8.399, 15.66], [7.877, 6.436, 6.808], [0.592, 8.653, 8.74], [1.811, 5.005, 9.777], [10.077, 9.801, 9.223], [9.036, 0.434, 9.671], [1.192, 6.194, 10.708], [6.127, 9.588, 12.881], [7.638, 0.006, 8.984], [6.689, 6.609, 12.573], [5.355, 10.282, 14.101], [3.407, 5.007, 6.675], [8.854, 4.558, 8.603], [10.28, 5.677, 11.359], [5.357, 8.448, 6.113], [8.555, 4.486, 13.094], [4.016, 9.436, 6.455], [4.403, 1.968, 15.275], [8.147, 7.855, 5.964], [7.968, 3.675, 6.344], [6.979, 1.038, 6.636], [7.304, 10.127, 7.457], [4.54, 0.378, 15.422], [5.208, 5.775, 10.121], [3.053, 10.213, 15.545], [4.506, 4.257, 7.591], [0.11, 7.644, 7.576], [5.345, 5.358, 8.504], [5.934, 7.996, 12.889], [3.329, 9.028, 7.903], [9.567, 7.525, 5.196], [6.842, 2.643, 6.972], [9.243, 0.439, 11.279], [1.605, 9.232, 17.763], [2.219, 6.507, 11.928], [8.816, 0.589, 12.845], [4.184, 4.676, 10.76], [6.078, 5.692, 13.694], [6.523, 5.88, 11.104], [9.432, 5.784, 12.735], [0.87, 8.705, 12.597], [3.198, 8.958, 11.688], [10.351, 3.513, 22.824], [3.383, 3.411, 16.581], [8.414, 0.023, 17.082], [10.349, 10.203, 21.298], [5.1, 9.085, 21.011], [6.886, 5.032, 19.15], [5.091, 6.19, 18.417], [5.099, 6.363, 20.812], [5.1, 3.833, 21.002], [6.848, 3.514, 22.821], [0.732, 9.138, 15.322], [8.599, 9.088, 21.006], [5.105, 0.819, 18.667], [6.849, 4.952, 21.292], [10.352, 6.319, 22.764], [10.347, 1.07, 22.775], [8.913, 2.869, 17.587], [1.598, 9.083, 21.007], [6.688, 7.485, 18.544], [3.397, 5.268, 19.286], [1.599, 7.611, 22.395], [3.47, 10.238, 19.247], [1.395, 0.838, 14.887], [8.6, 3.838, 21.01], [8.504, 5.478, 17.051], [4.974, 4.325, 17.487], [10.285, 6.347, 13.985], [2.429, 8.117, 16.202], [5.107, 1.112, 20.814], [8.599, 6.366, 20.809], [3.346, 8.759, 22.826], [6.812, 10.353, 19.204], [3.469, 7.266, 17.724], [1.843, 4.364, 17.445], [7.136, 3.911, 17.439], [1.599, 2.364, 22.4], [8.498, 6.539, 18.751], [5.099, 7.612, 22.398], [0.705, 0.937, 16.808], [6.541, 2.222, 18.387], [10.352, 4.95, 21.292], [3.35, 6.317, 22.768], [1.604, 6.36, 20.81], [10.348, 8.761, 22.823], [3.349, 10.198, 21.297], [10.078, 9.423, 17.115], [6.849, 6.32, 22.767], [6.85, 8.762, 22.824], [8.6, 1.118, 20.815], [1.752, 0.581, 18.549], [1.601, 3.831, 21.006], [5.311, 10.426, 16.772], [3.351, 3.511, 22.823], [3.35, 4.949, 21.293], [8.599, 7.616, 22.394], [5.101, 2.366, 22.397], [3.352, 1.069, 22.767], [8.395, 1.189, 18.635], [1.596, 1.111, 20.817], [4.094, 4.642, 14.983], [10.078, 0.242, 13.767], [6.85, 10.204, 21.299], [9.869, 8.391, 14.074], [9.616, 8.073, 18.415], [3.34, 1.866, 17.913], [8.6, 2.365, 22.401], [5.674, 6.527, 16.246], [10.267, 0.19, 19.106], [6.854, 1.071, 22.775], [10.37, 5.372, 19.116], [1.087, 6.73, 16.687], [1.719, 6.082, 18.585], [6.681, 4.073, 15.519], [1.661, 0.398, 11.393], [6.833, 8.719, 16.743], [3.813, 3.054, 13.143], [6.018, 3.168, 12.587], [2.864, 7.75, 14.196], [7.737, 9.874, 13.081], [1.768, 2.831, 15.184], [10.385, 4.428, 16.286]]}, "structure_after_r2SCAN": {"cell_angstrom": [10.5, 10.5, 28.0], "elements": "O O O O O O Si Si O Si Si O Si Si O O O Si O O O O O Si O Si O O O O O O Si O O Si Si Si O Si O O O O Si O O O Si O O Si Si Si O Si O O O Si O Si O O O Si O O O Si O O O Hf O Hf O O Hf O O O O O Hf Hf O O O O O O Hf O Hf O O O O Hf O O O O O O Hf Hf Hf Hf O O Hf O O O Hf Hf O O O Hf O O O Hf Hf Hf O Hf O O O Hf Hf O O Hf O O O O O Hf O Ca Ca La O O O O La", "tags": "010010110101110000001111100001100101110110010101000011100010001111111111211221122212122212112112111122211112121122222122212122222121121112112111111111111", "positions_angstrom": [[6.141, 8.973, 7.47], [8.246, 1.948, 13.188], [9.391, 1.949, 9.229], [10.166, 5.298, 6.424], [0.964, 7.611, 9.916], [6.963, 2.756, 8.582], [8.331, 3.205, 9.356], [2.335, 7.894, 12.68], [1.742, 6.793, 5.652], [4.512, 8.823, 10.662], [8.683, 5.002, 7.03], [2.506, 0.96, 13.158], [7.577, 3.245, 12.462], [5.657, 5.134, 15.169], [5.403, 3.307, 6.624], [3.148, 7.397, 7.828], [1.824, 9.548, 8.153], [3.17, 6.574, 6.424], [3.683, 3.306, 8.602], [4.172, 9.455, 9.219], [5.639, 9.829, 11.315], [8.049, 3.333, 10.898], [8.318, 6.938, 12.57], [2.952, 3.819, 9.984], [4.734, 7.283, 10.264], [0.199, 6.823, 6.174], [8.494, 9.266, 6.746], [4.538, 7.1, 5.695], [6.724, 8.22, 5.174], [2.492, 2.61, 10.904], [8.82, 8.28, 15.583], [7.877, 6.436, 6.808], [0.592, 8.653, 8.74], [1.806, 4.989, 9.72], [10.077, 9.801, 9.223], [9.039, 0.435, 9.679], [1.188, 6.166, 10.669], [6.172, 9.508, 12.837], [7.638, 0.006, 8.984], [6.712, 6.534, 12.538], [5.378, 10.195, 14.031], [3.407, 5.007, 6.675], [8.854, 4.558, 8.603], [10.281, 5.622, 11.296], [5.357, 8.448, 6.113], [8.584, 4.417, 13.068], [4.016, 9.436, 6.455], [4.447, 1.827, 15.246], [8.147, 7.855, 5.964], [7.968, 3.675, 6.344], [6.979, 1.038, 6.636], [7.304, 10.127, 7.457], [4.587, 0.235, 15.38], [5.209, 5.75, 10.12], [3.104, 10.067, 15.493], [4.506, 4.257, 7.591], [0.11, 7.644, 7.576], [5.345, 5.358, 8.504], [5.955, 7.922, 12.816], [3.329, 9.028, 7.903], [9.567, 7.525, 5.196], [6.842, 2.643, 6.972], [9.248, 0.425, 11.275], [1.647, 9.052, 17.699], [2.232, 6.466, 11.866], [8.836, 0.532, 12.853], [4.167, 4.669, 10.748], [6.118, 5.616, 13.662], [6.536, 5.815, 11.066], [9.449, 5.716, 12.689], [0.917, 8.673, 12.556], [3.24, 8.906, 11.668], [10.401, 3.271, 22.751], [3.442, 3.252, 16.556], [8.477, -0.108, 17.006], [10.4, 9.962, 21.225], [5.15, 8.843, 20.938], [6.941, 4.808, 19.073], [5.139, 6.002, 18.385], [5.149, 6.121, 20.739], [5.15, 3.592, 20.929], [6.898, 3.272, 22.748], [0.772, 9.002, 15.269], [8.65, 8.847, 20.933], [5.157, 0.635, 18.622], [6.9, 4.71, 21.219], [10.402, 6.078, 22.691], [10.398, 0.828, 22.702], [8.956, 2.684, 17.507], [1.649, 8.842, 20.934], [6.74, 7.272, 18.545], [3.445, 5.07, 19.218], [1.649, 7.369, 22.322], [3.529, 10.031, 19.171], [1.456, 0.692, 14.853], [8.651, 3.597, 20.936], [8.527, 5.29, 16.973], [5.029, 4.147, 17.427], [10.337, 6.279, 13.903], [2.47, 7.941, 16.164], [5.157, 0.871, 20.741], [8.65, 6.124, 20.736], [3.397, 8.518, 22.753], [6.866, 10.145, 19.11], [3.522, 7.089, 17.672], [1.903, 4.202, 17.39], [7.176, 3.716, 17.351], [1.65, 2.123, 22.327], [8.547, 6.319, 18.693], [5.149, 7.371, 22.325], [0.789, 0.793, 16.759], [6.586, 2.035, 18.324], [10.402, 4.708, 21.219], [3.4, 6.075, 22.694], [1.654, 6.119, 20.736], [10.398, 8.519, 22.75], [3.4, 9.956, 21.224], [10.125, 9.27, 17.072], [6.899, 6.078, 22.694], [6.9, 8.52, 22.751], [8.651, 0.876, 20.742], [1.817, 0.395, 18.502], [1.652, 3.59, 20.932], [5.369, 10.26, 16.709], [3.401, 3.269, 22.75], [3.401, 4.708, 21.22], [8.649, 7.374, 22.321], [5.151, 2.124, 22.324], [3.402, 0.827, 22.694], [8.437, 1.016, 18.583], [1.646, 0.869, 20.744], [4.132, 4.52, 14.945], [10.114, 0.185, 13.746], [6.9, 9.962, 21.226], [9.894, 8.312, 14.023], [9.608, 7.881, 18.308], [3.392, 1.697, 17.875], [8.65, 2.124, 22.328], [5.732, 6.372, 16.217], [10.311, -0.014, 19.018], [6.904, 0.829, 22.702], [10.42, 5.161, 19.016], [1.132, 6.564, 16.627], [1.78, 5.904, 18.533], [6.708, 3.914, 15.428], [1.675, 0.338, 11.368], [6.912, 8.581, 16.802], [3.795, 2.95, 13.141], [6.015, 3.096, 12.538], [2.912, 7.641, 14.139], [7.779, 9.791, 13.037], [1.837, 2.69, 15.115], [10.43, 4.243, 16.282]]}, "run_times": ["melt and quench of 2 cells with the learned potential PET-MAD, 64 runs (153 atoms): 2,078 to 5,791 s each on 4 vCPUs (AMD EPYC, Intel Xeon).", "r²SCAN relaxation, 127 runs (153 atoms): 92 to 796 s each on 16 vCPUs (AMD EPYC, Intel Xeon).", "HSE06 single point, 4 runs (153 atoms): 467 to 1,190 s each on 16 vCPUs (AMD EPYC, Intel Xeon)."]}